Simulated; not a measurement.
{"material": "amorphous Si₈₉Y₁₁ oxide", "family": "silicate glasses and oxynitrides", "design": {"base": "Si", "second": "Y", "second_percent": 11, "third": null, "third_percent": 0, "fourth": null, "fourth_percent": 0, "nitrogen": 0}, "nominal_atomic_percent": {"O": 66.04, "Si": 30.22, "Y": 3.74}, "method": "One cell of this glass, which learned potentials quenched from the melt and DFT then relaxed. One cell's values scatter about the glass's. Springs kept the hot anions from pairing. So fast a quench leaves more disorder than a real glass has, and the composition may really crystallise or unmix. VASP then calculated the cells in r²SCAN+rVV10 at one k-point, without spin. A cell counts as relaxed if no force is over 0.15 eV/Å. A learned potential proposes how the ions follow a strain or a field, and directions in which it slides are pinned. That can leave one cell's modulus a fifth too high. The moduli are Voigt's averages, an upper bound. Neighbours are counted within 1.32 times the cation's usual distance to its three nearest anions, and their means are over the cations. The mean bond length averages each kind of bond's median. The formation energy is from the elements' crystals and molecules, whose runs had their own cutoff and k-meshes, with no correction. The electrons' responses are plain r²SCAN's. The spectrum is of independent electrons on a finer mesh, with the empty bands raised by HSE06's shift. Tauc's line is fitted where α is 30,000 to 200,000 per cm, and no gap is given where it ends well below the cells' lowest transitions. The index is at 633 nm, from ε∞ in a finite field, with that spectrum's dispersion.", "check_against_measurements": {"summary": "Against measurements on dense films and bulk glasses of oxides and oxynitrides, this method's mean error, and its root-mean-square error in a change, were: density 1% low and 5% (45 cases); Young's modulus 18% low and 21% (29 cases); index 1% high and 3% (34 cases); dielectric constant κ 3% low and 37% (76 cases); Tauc gap 13% low and 23% (31 cases, and 1 with no value). Over amorphous materials of all sorts, they were 1% high and 2% for 50 bond lengths, and 1% high and 13% for 53 coordination numbers. No formation energy or thermal conductivity was compared.", "properties": {"density": {"bar": "met", "least_change_taken_as_resolved": "12%"}, "Young's modulus": {"bar": "missed, with an error in a change of 21% (23% among films), against a bar of 11% and 64% for predicting no change", "least_change_taken_as_resolved": "26%"}, "refractive index": {"bar": "missed, with an error in a change of 4.1% among films, against a bar of 3.5% and 19% for predicting no change", "least_change_taken_as_resolved": "7%"}, "dielectric constant κ": {"bar": "missed, with an error in a change of 37% (45% among films), against a bar of 15% and 90% for predicting no change", "least_change_taken_as_resolved": "45%"}, "Tauc gap": {"bar": "missed, with an error in a change of 23%, against a bar of 9% and 39% for predicting no change", "least_change_taken_as_resolved": "26%"}, "mean bond length": {"bar": "missed, with an error in a change of 2.7% among films, against a bar of 2% and 22% for predicting no change", "least_change_taken_as_resolved": "4%"}, "mean coordination number": {"bar": "missed, with an error in a change of 13% (15% among films), against a bar of 10% and 69% for predicting no change", "least_change_taken_as_resolved": "17%"}}}, "atoms_in_the_cell": {"O": 68, "Si": 31, "Y": 4}, "density_g_per_cm3": 2.388, "youngs_modulus_gpa": 54.439, "mean_coordination": 4.2, "mean_bond_length_angstrom": 1.744, "formation_energy_ev_per_atom": -3.051, "bulk_modulus_gpa": 30.431, "shear_modulus_gpa": 22.648, "failures": [], "structure_from_the_learned_potential": {"cubic_cell_side_angstrom": 11.733, "positions_angstrom": {"O": [[4.162, 8.845, 1.081], [8.543, 2.951, 9.769], [7.072, 7.474, 8.445], [0.016, 6.899, 1.197], [1.626, 1.635, 9.346], [10.519, 1.929, 11.125], [11.117, 11.635, 9.561], [4.174, 0.656, 9.885], [10.962, 2.7, 8.652], [1.923, 6.053, 5.788], [2.246, 8.03, 8.582], [0.144, 6.657, 9.833], [2.937, 9.333, 5.831], [9.411, 10.052, 8.231], [5.33, 0.603, 5.657], [2.137, 10.637, 1.35], [3.858, 5.227, 7.639], [9.251, 11.162, 11.419], [4.162, 7.729, 4.315], [2.128, 1.476, 4.328], [8.244, 6.101, 4.45], [11.066, 8.61, 5.207], [9.203, 7.565, 6.763], [7.72, 5.443, 6.985], [6.617, 1.329, 10.647], [0.041, 7.48, 7.389], [2.145, 1.997, 1.339], [5.507, 10.765, 11.512], [3.614, 10.105, 3.345], [3.416, 9.547, 10.41], [0.624, 10.897, 4.513], [7.302, 11.218, 4.158], [3.765, 2.649, 8.206], [4.625, 1.304, 0.669], [9.18, 6.973, 2.182], [2.437, 5.765, 1.584], [9.713, 6.878, 11.366], [3.297, 2.931, 10.808], [8.291, 0.528, 8.823], [11.604, 10.571, 6.981], [9.37, 6.162, 8.928], [0.781, 3.818, 4.912], [8.547, 8.826, 3.898], [7.366, 10.917, 6.706], [5.493, 9.736, 5.249], [2.895, 3.936, 3.488], [5.813, 6.22, 5.295], [5.698, 8.309, 10.637], [4.183, 3.794, 1.255], [1.449, 3.858, 7.925], [6.551, 2.369, 8.156], [10.547, 4.493, 10.56], [10.969, 5.925, 5.549], [2.7, 10.69, 8.092], [11.28, 11.583, 0.781], [6.812, 3.799, 5.174], [3.232, 3.304, 5.921], [4.671, 8.687, 8.249], [0.885, 1.473, 6.875], [1.963, 8.21, 2.417], [9.219, 10.963, 2.435], [10.293, 9.045, 1.027], [0.701, 6.091, 3.488], [4.753, 5.657, 2.868], [6.885, 10.004, 9.051], [9.759, 10.861, 5.006], [11.723, 9.22, 9.302], [6.587, 7.45, 3.01]], "Si": [[8.171, 7.334, 3.39], [7.443, 1.832, 9.335], [9.938, 10.591, 1.06], [5.264, 0.58, 11.113], [0.691, 5.452, 4.966], [5.367, 6.762, 3.81], [10.584, 0.34, 11.026], [0.627, 7.816, 8.82], [3.204, 1.915, 9.571], [7.21, 5.299, 5.453], [3.49, 2.478, 0.63], [4.7, 9.371, 11.391], [10.396, 6.043, 10.166], [2.198, 3.05, 4.635], [11.192, 10.22, 5.381], [4.035, 9.327, 4.685], [10.132, 3.041, 9.993], [1.301, 6.757, 2.173], [2.988, 3.922, 7.456], [8.336, 6.674, 7.813], [2.934, 9.44, 1.988], [6.115, 8.59, 9.093], [6.334, 11.114, 5.468], [7.978, 10.824, 8.189], [10.964, 10.405, 8.506], [3.224, 9.404, 8.817], [10.239, 7.429, 1.049], [8.676, 10.44, 3.88], [3.526, 4.793, 2.295], [0.739, 2.372, 8.167], [10.711, 7.376, 6.197]], "Y": [[2.03, 11.561, 6.182], [5.519, 2.597, 6.394], [3.498, 7.087, 6.629], [1.279, 0.45, 2.452]]}}, "structure_relaxed_by_dft": {"cubic_cell_side_angstrom": 11.718, "positions_angstrom": {"O": [[4.162, 8.822, 1.09], [8.525, 2.961, 9.762], [7.069, 7.471, 8.429], [0.015, 6.888, 1.199], [1.611, 1.629, 9.33], [10.503, 1.926, 11.105], [11.12, 11.627, 9.541], [4.167, 0.642, 9.876], [10.936, 2.696, 8.631], [1.919, 6.029, 5.799], [2.249, 8.028, 8.566], [0.163, 6.64, 9.814], [2.926, 9.326, 5.832], [9.401, 10.043, 8.224], [5.293, 0.588, 5.67], [2.132, 10.616, 1.328], [3.864, 5.227, 7.642], [9.243, 11.148, 11.392], [4.147, 7.722, 4.308], [2.149, 1.471, 4.325], [8.232, 6.097, 4.442], [11.067, 8.596, 5.178], [9.187, 7.574, 6.742], [7.717, 5.436, 6.972], [6.606, 1.33, 10.635], [0.04, 7.493, 7.374], [2.138, 1.996, 1.355], [5.504, 10.744, 11.509], [3.596, 10.101, 3.344], [3.415, 9.532, 10.402], [0.639, 10.887, 4.501], [7.285, 11.214, 4.156], [3.748, 2.639, 8.198], [4.616, 1.291, 0.676], [9.162, 6.97, 2.173], [2.425, 5.746, 1.577], [9.708, 6.883, 11.337], [3.283, 2.908, 10.8], [8.285, 0.542, 8.81], [11.598, 10.546, 6.968], [9.375, 6.158, 8.901], [0.776, 3.805, 4.911], [8.533, 8.821, 3.902], [7.357, 10.903, 6.698], [5.486, 9.712, 5.242], [2.888, 3.934, 3.485], [5.807, 6.218, 5.292], [5.698, 8.291, 10.626], [4.184, 3.78, 1.255], [1.44, 3.857, 7.916], [6.532, 2.373, 8.142], [10.545, 4.487, 10.548], [10.947, 5.91, 5.555], [2.703, 10.696, 8.084], [11.274, 11.565, 0.776], [6.797, 3.789, 5.162], [3.225, 3.306, 5.921], [4.668, 8.686, 8.237], [0.88, 1.473, 6.852], [1.965, 8.191, 2.425], [9.209, 10.954, 2.433], [10.285, 9.038, 1.025], [0.703, 6.083, 3.497], [4.743, 5.647, 2.874], [6.874, 10.002, 9.046], [9.754, 10.852, 5.002], [11.713, 9.211, 9.3], [6.573, 7.452, 3.007]], "Si": [[8.159, 7.332, 3.384], [7.429, 1.841, 9.323], [9.924, 10.581, 1.056], [5.261, 0.572, 11.104], [0.684, 5.439, 4.971], [5.355, 6.759, 3.806], [10.583, 0.338, 11.006], [0.63, 7.81, 8.807], [3.192, 1.896, 9.558], [7.202, 5.29, 5.443], [3.484, 2.465, 0.637], [4.699, 9.348, 11.383], [10.394, 6.037, 10.146], [2.199, 3.047, 4.634], [11.19, 10.207, 5.367], [4.021, 9.319, 4.681], [10.115, 3.042, 9.977], [1.296, 6.742, 2.174], [2.983, 3.927, 7.457], [8.333, 6.672, 7.796], [2.927, 9.423, 1.985], [6.112, 8.583, 9.08], [6.317, 11.095, 5.468], [7.971, 10.819, 8.182], [10.957, 10.392, 8.493], [3.223, 9.402, 8.806], [10.226, 7.423, 1.042], [8.664, 10.436, 3.88], [3.522, 4.784, 2.289], [0.728, 2.368, 8.147], [10.697, 7.374, 6.181]], "Y": [[2.054, 11.559, 6.169], [5.504, 2.592, 6.381], [3.49, 7.077, 6.63], [1.29, 0.435, 2.462]]}}, "run_times": ["melt and quench on the learned potential PET-MAD-S 1.6 (with VASP's single points, to correct its pressure), 6 runs (98 to 103 atoms): 5,059 to 6,545 s each on 4 vCPUs (AMD EPYC).", "r²SCAN+rVV10 relaxation in VASP, 6 runs (98 to 103 atoms): 278 to 855 s each on 16 vCPUs (AMD EPYC, Intel Xeon).", "r²SCAN response to a field in VASP, 4 runs (100 to 103 atoms): 1,241 to 1,868 s each on 16 vCPUs (AMD EPYC, Intel Xeon).", "r²SCAN+rVV10 force constants in VASP, 4 runs (100 to 103 atoms): 629 to 836 s each on 16 vCPUs (AMD EPYC, Intel Xeon).", "r²SCAN+rVV10 elastic constants in VASP, 5 runs (98 to 103 atoms): 740 to 3,076 s each on 16 vCPUs (AMD EPYC, Intel Xeon).", "HSE06 levels in VASP, 4 runs (100 to 103 atoms): 157 to 246 s each on 16 vCPUs (AMD EPYC, Intel Xeon).", "r²SCAN optical spectrum in VASP, 4 runs (100 to 103 atoms): 540 to 932 s each on 16 vCPUs (AMD EPYC).", "r²SCAN response to a field in VASP (again, by damped steps, as the Born charges had missed their sum rule) (100 atoms): 1,736 s on 16 vCPUs (Intel Xeon).", "r²SCAN+rVV10 elastic constants in VASP, with no result: 735 s on 16 vCPUs (Intel Xeon)."]}